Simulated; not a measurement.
{"formula": "PtZn2", "space_group": "Pnma", "property": "plasma frequency and Fermi velocity", "method": {"name": "r²SCAN", "program": "The DFT code and BoltzTraP2 26.3.1", "known_error": "In our tests on 28 metals, its plasma frequencies missed the measured ones by 13% in the median and were mostly too high, most of all in the magnets Fe and FeSn, at 1.7 and 2.6 times the measured."}, "notes": ["BoltzTraP2 interpolated the bands from 504 irreducible k-points. The sums over the Fermi surface are at 300 K, without spin–orbit coupling. The plasma frequency is Drude's, unscreened. All electrons are taken to have one mean free path λ, which isn't calculated. Correlations that make electrons heavier are left out."], "values": {"plasma_frequency_eV": 6.15, "rms_fermi_velocity_1e5_m_per_s": 9.67, "resistivity_times_mean_free_path_1e-16_ohm_m2": 13.0, "lowest_plasma_frequency_eV": 4.43, "highest_plasma_frequency_eV": 7.96, "resistivity_times_mean_free_path_along_best_axis_1e-16_ohm_m2": 8.29, "resistivity_times_mean_free_path_along_worst_axis_1e-16_ohm_m2": 24.4}, "structure": {"cell": {"a": 4.958, "b": 4.257, "c": 8.067}, "sites": [["Pt", "4c", 0.173, 0.25, 0.1463], ["Zn", "4c", 0.1304, 0.25, 0.8159], ["Zn", "4c", 0.1634, 0.25, 0.4761]], "relaxed_in": "r²SCAN", "starting_structure": "a calculated one from the Open Quantum Materials Database"}, "ground_state": {"method": "r²SCAN", "program": "dft", "energy_above_hull_meV_per_atom": 13, "magnetic_order": "none"}, "notes_on_the_results": {"notes": ["The plasma frequency is 7.96 eV along b, 5.51 along a and 4.43 along c, with a root mean square of 6.15. On their own k-mesh, these sums have 0.22 states per eV and atom at the Fermi level.", "The resistivity times λ is 8.29 × 10⁻¹⁶ Ω m² along b, 14.6 along a and 24.4 along c, with a harmonic mean of 13.0.", "The remaining notes are on the crystal's structure and ground state.", "Another structure of this formula, one from Alexandria in space group Cmcm, lies 13 meV per atom below the crystal."]}, "run_times": {"this_property": ["r²SCAN single point with band energies, 5 runs (12 atoms, 252 k-points): from 9 s (bands at 90 k-points) to 47 s (bands at 504 k-points) on 16 vCPUs, summing to 1.8 min.", "BoltzTraP2, band interpolation and Boltzmann transport, 3 runs (12 atoms): from 11 s (6 bands, 90 irreducible k-points) to 16 s (7 bands, 504 irreducible k-points) on 4 vCPUs (AMD EPYC), summing to 41 s.", "Together these used 31 vCPU-minutes."]}}